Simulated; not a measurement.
{"formula": "AgBr2Cl6", "space_group": "C2/c", "property": "magnetic ground state among collinear orders", "method": {"name": "r²SCAN+rVV10", "program": "dft", "known_error": "On insulators without a U in our tests, it told rightly whether a magnet has a net moment or is an antiferromagnet in 124 of 135, missed measured ordered moments by 0.4 μB on average, and gave an order to 9 of 22 that really have none. Its competing phases and elements may have used any of our builds. Put on one zero, their energies agreed within 0.13 meV per atom in nine of ten, but about one magnetic run in fifty ended in another state."}, "notes": ["The moments are spins alone, and a site's is that within a sphere whose radius is about 0.4 of its atom's shortest bond.", "A label such as Cl1 counts that element's sites, in the structure's order.", "Without a U, the gap in r²SCAN+rVV10 of a compound with moments on an open d shell can be several times too narrow."], "caution": "Some of these results are doubtful; see the notes after them.", "values": {"magnetic_order": "antiferromagnetic", "kind_of_order_is_decided_in_this_method": true, "net_moment_μB_per_formula_unit": 0.0, "site_moments_μB": {"Ag": [0.34, -0.34], "Cl1": [0.12, -0.12], "Cl2": [0.13, -0.13]}, "list_of_orders": [{"order": "the ground state's order (spins opposed in all of the Ag–Ag pairs at 6.97 Å, all at 6.99 Å and none at 7.22 Å)", "energy_meV_per_magnetic_atom": -9.9}, {"order": "spins opposed in half of the Ag–Ag pairs at 6.97 Å, half at 6.99 Å and half at 7.22 Å", "energy_meV_per_magnetic_atom": -9.2}, {"order": "spins opposed in none of the Ag–Ag pairs at 6.97 Å, none at 6.99 Å and all at 7.22 Å", "energy_meV_per_magnetic_atom": -8.3}, {"order": "spins opposed in half of the Ag–Ag pairs at 6.97 Å, half at 6.99 Å and none at 7.22 Å", "energy_meV_per_magnetic_atom": -6.0}, {"order": "parallel spins", "energy_meV_per_magnetic_atom": 0}]}, "structure": {"cell": {"a": 9.6, "b": 11.534, "c": 10.062, "beta": 90.22}, "sites": [["Ag", "4e", 0, 0.2746, 0.25], ["Br", "8f", 0.2435, -0.0251, 0.7563], ["Cl", "8f", 0.0895, 0.1261, 0.404], ["Cl", "8f", 0.1055, 0.4253, 0.392], ["Cl", "8f", 0.2444, 0.1813, 0.9348]], "relaxed_in": "r²SCAN+rVV10", "starting_structure": "a calculated one from the Alexandria database"}, "ground_state": {"method": "r²SCAN+rVV10", "program": "dft", "energy_above_hull_meV_per_atom": 43}, "notes_on_the_results": {"notes": ["By their coarse meshes of k-points, the list's energies can be several meV off.", "The crystal's relaxation moved far from the starting structure.", "Spins are opposed in all of the Ag–Ag pairs at 6.96 Å and in all at 6.99 Å. The spins form alternating (100) layers, 4.8 Å apart. With its spins parallel, the net moment is 1.00 μB per formula unit, which counts the spin outside the spheres too.", "This is the lowest state found from 15 collinear starts. The list's distances and energies, per Ag, are from rougher runs with fewer k-points, on the structure relaxed from parallel spins. With the two compared states relaxed and with the full k-points, this state lies 9.9 meV per Ag below parallel spins. The list leaves out further states, from −5.9 up."]}}